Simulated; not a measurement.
{"material": "Cu(111) on Si-ended Ti₃SiC₂(0001) (312 MAX structure)", "family": "metal films on conducting carbides and nitrides", "design": {"metal": "Cu(111)", "substrate": "Ti3SiC2(0001):Si"}, "interface": "Cu(111) on Si-ended Ti₃SiC₂(0001) (312 MAX structure)", "metal_structure": "fcc", "model": "A clean film on a clean face, at 0 K. It is strained to a common cell with at least six of its atoms to a layer, and never to a smaller one or a multiple of that, even where the two lattices match, so it usually meets the face at many different sites. The work of adhesion is the work to part them, or twice the metal's surface energy if that is less. The contact angle follows from it by the Young–Dupré equation.", "method": "r²SCAN+rVV10 with PAW at 450 eV, in the DFT code. The learned potential PET-MAD searched for the face's reconstruction and the film's placing, and DFT relaxed the lowest that it found, with the ceramic's lower half held and the film's outer layers rigid. There is no dipole correction. Each material's crystal and surface energy, and an insulator's band edges, were calculated once beforehand, and aren't among this design's timed runs.", "check_against_measurements": {"summary": "The work of adhesion was compared with published wetting, mostly read at second hand (Samsonov 1980, Xiao 1996, Nicholas 1998, Frage 2002, and others). Nearly all is of liquid drops, whose works were divided by 0.78, the median ratio of the liquids' measured tensions to the calculated surface energies. Only six pairs on these crystals were scored, too few for a verdict. Changes between Ag, Cu, Co and Ni on TiN were 0.89 J/m² off, against 1.68 for predicting none. The one change of substrate was 2.7 J/m² off, against a single doubtful angle for Co on ZrN, so the least change is supported only for a change of metal. On TiN and TiC, Ag, Cu, Co and Sn came out 0.5 to 1.2 J/m² too high. Pairs that reacted in the laboratory or were disputed were left out, though some are allowed here, such as Co on TiC. The angle was not scored, and the height is unchecked. Those six are all on the rock salt structure. Two that were found later, Cu on Mo₂C and Ag on Ti₂SnC, were missed by 0.1 and 0.2 J/m². The second was calculated to wet fully, so its value is just twice silver's surface energy. The other structures are unchecked, as are films of Sb, Bi and compounds.", "properties": {"work of adhesion": {"bar": "missed, with an error in a change of 1.30 J/m² where at most 0.45 was allowed, on 4 independent changes where 8 were needed", "least_change_taken_as_resolved": "1.5 J/m²"}}}, "warnings": ["This face's ending names its highest atoms, or an ionic crystal's highest cation, which needn't make up its whole outer plane."], "work_of_adhesion_J_per_m2": 3.37, "work_to_part_J_per_m2": 3.37, "work_to_part_before_sides_relax_J_per_m2": 3.88, "work_to_part_by_PET_MAD_J_per_m2": 3.33, "given_back_as_sides_relax_J_per_m2": {"film": 0.07, "ceramic": 0.44}, "contact_angle_degrees": 35, "metal_surface_energy_J_per_m2": 1.85, "ceramic_surface_energy_mean_of_both_faces_J_per_m2": 3.21, "first_layer_above_highest_ceramic_atom_angstrom": 1.93, "first_layer_to_nearest_ceramic_atom": {"Cu–Ti": {"least_angstrom": 3.97, "mean_angstrom": 4.19, "film_atoms": 12, "film_atoms_near_the_least": 10, "near_means_within_angstrom": 0.35}, "Cu–C": {"least_angstrom": 5.06, "mean_angstrom": 5.27, "film_atoms": 12, "film_atoms_near_the_least": 11, "near_means_within_angstrom": 0.35}, "Cu–Si": {"least_angstrom": 2.29, "mean_angstrom": 2.36, "film_atoms": 12, "film_atoms_near_the_least": 12, "near_means_within_angstrom": 0.35}}, "in_the_top_angstrom_of_a_cell_of_the_bare_face": "1 Si", "area_angstrom2": 64.9, "film_principal_strains": [0.053, -0.064], "angle_as_laid_between_film_shortest_in_plane_bond_and_face_shortest_repeat_degrees": 27.0, "k_mesh": [5, 2, 1], "crystals": ["Ti₃SiC₂ is indexed in P63/mmc, with a = 3.062 Å, c = 17.650 Å, as DFT relaxed it. It started from the Crystallography Open Database's entry 9009647, which PET-MAD relaxed first."], "structure_relaxed_by_PET_MAD": {"cell_angstrom": [[-4.592, 2.651, 0.0], [-6.123, -10.605, 0.0], [0.0, 0.0, 34.879]], "elements": ["Ti", "Ti", "Ti", "Ti", "Ti", "Ti", "Ti", "Ti", "C", "C", "C", "C", "C", "C", "C", "C", "Ti", "Ti", "Ti", "Ti", "Ti", "Ti", "Ti", "Ti", "C", "C", "C", "C", "C", "C", "C", "C", "Ti", "Ti", "Ti", "Ti", "Ti", "Ti", "Ti", "Ti", "Si", "Si", "Si", "Si", "Si", "Si", "Si", "Si", "Ti", "Ti", "Ti", "Ti", "Ti", "Ti", "Ti", "Ti", "C", "C", "C", "C", "C", "C", "C", "C", "Ti", "Ti", "Ti", "Ti", "Ti", "Ti", "Ti", "Ti", "C", "C", "C", "C", "C", "C", "C", "C", "Ti", "Ti", "Ti", "Ti", "Ti", "Ti", "Ti", "Ti", "Si", "Si", "Si", "Si", "Si", "Si", "Si", "Si", "Cu", "Cu", "Cu", "Cu", "Cu", "Cu", "Cu", "Cu", "Cu", "Cu", "Cu", "Cu", "Cu", "Cu", "Cu", "Cu", "Cu", "Cu", "Cu", "Cu", "Cu", "Cu", "Cu", "Cu", "Cu", "Cu", "Cu", "Cu", "Cu", "Cu", "Cu", "Cu", "Cu", "Cu", "Cu", "Cu", "Cu", "Cu", "Cu", "Cu", "Cu", "Cu", "Cu", "Cu", "Cu", "Cu", "Cu", "Cu"], "positions_angstrom": [[-7.653, -6.186, 5.5], [-6.122, -8.837, 5.5], [-6.122, -3.534, 5.5], [-4.591, -6.186, 5.5], [-4.591, -0.883, 5.5], [-3.06, -3.534, 5.5], [-9.184, -8.837, 5.5], [-1.53, -0.883, 5.5], [-6.122, -7.069, 6.531], [-9.184, -7.069, 6.531], [-4.591, -4.418, 6.531], [-7.653, -4.418, 6.531], [-3.061, -1.767, 6.531], [-6.122, -1.767, 6.531], [-7.653, -9.721, 6.531], [-4.591, 0.885, 6.531], [-9.184, -5.302, 7.865], [-7.653, -7.953, 7.865], [-7.653, -2.651, 7.865], [-6.122, -5.302, 7.865], [-6.122, 0.001, 7.865], [-4.592, -2.651, 7.865], [-10.715, -7.953, 7.865], [-3.061, 0.001, 7.865], [-7.653, -6.186, 9.128], [-6.123, -8.837, 9.128], [-6.123, -3.534, 9.128], [-4.592, -6.186, 9.128], [-4.592, -0.883, 9.128], [-3.061, -3.534, 9.128], [-9.184, -8.837, 9.128], [-1.53, -0.883, 9.128], [-6.123, -7.07, 10.231], [-9.184, -7.07, 10.231], [-4.592, -4.418, 10.231], [-7.654, -4.418, 10.231], [-3.061, -1.767, 10.231], [-6.123, -1.767, 10.231], [-7.654, -9.721, 10.231], [-4.592, 0.884, 10.231], [-4.592, -7.954, 12.272], [-7.654, -7.954, 12.272], [-3.062, -5.303, 12.272], [-6.123, -5.303, 12.272], [-1.531, -2.651, 12.272], [-4.592, -2.651, 12.272], [0.0, 0.0, 12.272], [-3.062, -0.0, 12.272], [-6.117, -7.063, 14.313], [-9.178, -7.061, 14.304], [-4.592, -4.422, 14.313], [-7.652, -4.416, 14.316], [-3.06, -1.77, 14.298], [-6.123, -1.772, 14.304], [-1.524, 0.891, 14.298], [-4.589, 0.887, 14.292], [-7.649, -6.18, 15.425], [-6.114, -8.831, 15.415], [-6.124, -3.539, 15.425], [-4.59, -6.186, 15.431], [-4.591, -0.888, 15.402], [-3.06, -3.543, 15.414], [-9.178, -8.832, 15.402], [-1.526, -0.884, 15.4], [-4.583, -7.95, 16.728], [-7.647, -7.939, 16.711], [-3.056, -5.307, 16.728], [-6.128, -5.296, 16.733], [-1.523, -2.653, 16.684], [-4.598, -2.659, 16.71], [-6.113, -10.604, 16.685], [-3.067, 0.008, 16.68], [-6.137, -7.071, 18.022], [-9.16, -7.071, 18.01], [-4.595, -4.401, 18.021], [-7.633, -4.428, 18.072], [-3.058, -1.759, 17.955], [-6.106, -1.786, 18.009], [-7.657, -9.723, 17.957], [-4.6, 0.892, 17.973], [-7.651, -6.198, 19.18], [-6.121, -8.891, 19.078], [-6.104, -3.523, 19.181], [-4.6, -6.176, 19.091], [-4.585, -0.873, 19.09], [-3.008, -3.503, 19.074], [-3.062, 1.764, 19.093], [-1.563, -0.86, 19.054], [-5.011, -7.75, 21.192], [-7.517, -8.457, 21.17], [-3.447, -5.027, 21.193], [-5.941, -5.408, 21.248], [-1.403, -2.455, 21.129], [-4.077, -2.516, 21.165], [-6.214, -10.799, 21.13], [-3.37, 0.18, 21.195], [-8.927, -8.395, 23.049], [-11.21, -7.03, 23.173], [-11.097, -9.475, 23.166], [-10.959, -11.88, 23.007], [-13.36, -8.179, 23.329], [-13.266, -10.609, 23.175], [-13.083, -13.042, 23.248], [-13.019, -15.442, 23.278], [-15.454, -11.714, 23.07], [-15.248, -14.147, 23.14], [-9.011, -5.971, 23.254], [-11.326, -4.585, 23.057], [-8.098, -7.032, 25.243], [-10.438, -5.694, 25.264], [-10.278, -8.117, 25.22], [-10.184, -10.549, 25.29], [-12.597, -6.8, 25.273], [-12.449, -9.249, 25.302], [-12.323, -11.672, 25.235], [-12.19, -14.108, 25.28], [-14.646, -10.318, 25.211], [-14.512, -12.747, 25.256], [-14.39, -15.186, 25.29], [-16.656, -13.886, 25.266], [-7.347, -5.674, 27.323], [-9.643, -4.348, 27.323], [-9.515, -6.778, 27.323], [-9.388, -9.209, 27.323], [-11.812, -5.453, 27.323], [-11.684, -7.883, 27.323], [-11.556, -10.313, 27.323], [-11.429, -12.744, 27.323], [-13.852, -8.988, 27.323], [-13.725, -11.418, 27.323], [-13.597, -13.849, 27.323], [-15.894, -12.523, 27.323], [-8.708, -8.03, 29.379], [-11.004, -6.705, 29.379], [-10.876, -9.135, 29.379], [-10.748, -11.565, 29.379], [-13.172, -7.809, 29.379], [-13.045, -10.24, 29.379], [-12.917, -12.67, 29.379], [-12.79, -15.101, 29.379], [-15.213, -11.344, 29.379], [-15.086, -13.775, 29.379], [-8.835, -5.6, 29.379], [-11.131, -4.274, 29.379]]}, "structure_relaxed_by_DFT": {"cell_angstrom": [[-4.592, 2.651, 0.0], [-6.123, -10.605, 0.0], [0.0, 0.0, 34.879]], "elements": ["Ti", "Ti", "Ti", "Ti", "Ti", "Ti", "Ti", "Ti", "C", "C", "C", "C", "C", "C", "C", "C", "Ti", "Ti", "Ti", "Ti", "Ti", "Ti", "Ti", "Ti", "C", "C", "C", "C", "C", "C", "C", "C", "Ti", "Ti", "Ti", "Ti", "Ti", "Ti", "Ti", "Ti", "Si", "Si", "Si", "Si", "Si", "Si", "Si", "Si", "Ti", "Ti", "Ti", "Ti", "Ti", "Ti", "Ti", "Ti", "C", "C", "C", "C", "C", "C", "C", "C", "Ti", "Ti", "Ti", "Ti", "Ti", "Ti", "Ti", "Ti", "C", "C", "C", "C", "C", "C", "C", "C", "Ti", "Ti", "Ti", "Ti", "Ti", "Ti", "Ti", "Ti", "Si", "Si", "Si", "Si", "Si", "Si", "Si", "Si", "Cu", "Cu", "Cu", "Cu", "Cu", "Cu", "Cu", "Cu", "Cu", "Cu", "Cu", "Cu", "Cu", "Cu", "Cu", "Cu", "Cu", "Cu", "Cu", "Cu", "Cu", "Cu", "Cu", "Cu", "Cu", "Cu", "Cu", "Cu", "Cu", "Cu", "Cu", "Cu", "Cu", "Cu", "Cu", "Cu", "Cu", "Cu", "Cu", "Cu", "Cu", "Cu", "Cu", "Cu", "Cu", "Cu", "Cu", "Cu"], "positions_angstrom": [[-7.653, -6.186, 5.5], [-6.122, -8.837, 5.5], [-6.122, -3.534, 5.5], [-4.591, -6.186, 5.5], [-4.591, -0.883, 5.5], [-3.06, -3.534, 5.5], [-9.184, -8.837, 5.5], [-1.53, -0.883, 5.5], [-6.122, -7.069, 6.531], [-9.184, -7.069, 6.531], [-4.591, -4.418, 6.531], [-7.653, -4.418, 6.531], [-3.061, -1.767, 6.531], [-6.122, -1.767, 6.531], [-7.653, -9.721, 6.531], [-4.591, 0.885, 6.531], [-9.184, -5.302, 7.865], [-7.653, -7.953, 7.865], [-7.653, -2.651, 7.865], [-6.122, -5.302, 7.865], [-6.122, 0.001, 7.865], [-4.592, -2.651, 7.865], [-10.715, -7.953, 7.865], [-3.061, 0.001, 7.865], [-7.653, -6.186, 9.128], [-6.123, -8.837, 9.128], [-6.123, -3.534, 9.128], [-4.592, -6.186, 9.128], [-4.592, -0.883, 9.128], [-3.061, -3.534, 9.128], [-9.184, -8.837, 9.128], [-1.53, -0.883, 9.128], [-6.123, -7.07, 10.231], [-9.184, -7.07, 10.231], [-4.592, -4.418, 10.231], [-7.654, -4.418, 10.231], [-3.061, -1.767, 10.231], [-6.123, -1.767, 10.231], [-7.654, -9.721, 10.231], [-4.592, 0.884, 10.231], [-4.592, -7.954, 12.272], [-7.654, -7.954, 12.272], [-3.062, -5.303, 12.272], [-6.123, -5.303, 12.272], [-1.531, -2.651, 12.272], [-4.592, -2.651, 12.272], [0.0, 0.0, 12.272], [-3.062, 0.0, 12.272], [-6.12, -7.064, 14.309], [-9.179, -7.063, 14.298], [-4.595, -4.422, 14.309], [-7.655, -4.417, 14.311], [-3.063, -1.772, 14.293], [-6.126, -1.773, 14.298], [-1.526, 0.89, 14.293], [-4.592, 0.885, 14.287], [-7.65, -6.179, 15.421], [-6.119, -8.831, 15.411], [-6.126, -3.539, 15.421], [-4.592, -6.185, 15.427], [-4.597, -0.884, 15.398], [-3.064, -3.539, 15.41], [-9.184, -8.83, 15.399], [-1.533, -0.88, 15.395], [-4.589, -7.956, 16.702], [-7.652, -7.945, 16.69], [-3.057, -5.302, 16.7], [-6.126, -5.299, 16.712], [-1.531, -2.651, 16.663], [-4.597, -2.654, 16.687], [-6.121, -10.602, 16.664], [-3.07, 0.008, 16.66], [-6.139, -7.064, 17.99], [-9.166, -7.067, 17.981], [-4.603, -4.402, 17.989], [-7.638, -4.426, 18.031], [-3.066, -1.757, 17.932], [-6.116, -1.78, 17.978], [-7.663, -9.719, 17.934], [-4.602, 0.892, 17.943], [-7.659, -6.195, 19.146], [-6.129, -8.879, 19.044], [-6.117, -3.519, 19.141], [-4.599, -6.178, 19.061], [-4.598, -0.879, 19.055], [-3.026, -3.505, 19.043], [-3.066, 1.773, 19.059], [-1.556, -0.866, 19.014], [-5.004, -7.776, 21.144], [-7.514, -8.444, 21.125], [-3.407, -5.026, 21.142], [-5.921, -5.408, 21.192], [-1.417, -2.461, 21.075], [-4.098, -2.519, 21.12], [-6.226, -10.774, 21.076], [-3.397, 0.191, 21.164], [-8.92, -8.387, 23.021], [-11.201, -7.018, 23.126], [-11.088, -9.471, 23.107], [-10.944, -11.881, 22.997], [-13.362, -8.164, 23.292], [-13.263, -10.603, 23.123], [-13.09, -13.042, 23.216], [-13.007, -15.437, 23.216], [-15.45, -11.704, 23.037], [-15.251, -14.132, 23.079], [-9.004, -5.95, 23.218], [-11.329, -4.575, 23.013], [-8.077, -6.997, 25.196], [-10.418, -5.659, 25.218], [-10.254, -8.082, 25.168], [-10.166, -10.511, 25.246], [-12.575, -6.768, 25.218], [-12.421, -9.213, 25.242], [-12.305, -11.64, 25.182], [-12.167, -14.076, 25.235], [-14.619, -10.282, 25.164], [-14.496, -12.71, 25.209], [-14.366, -15.148, 25.228], [-16.637, -13.851, 25.207], [-7.358, -5.696, 27.262], [-9.654, -4.37, 27.262], [-9.526, -6.801, 27.262], [-9.399, -9.231, 27.262], [-11.822, -5.475, 27.262], [-11.695, -7.906, 27.262], [-11.567, -10.336, 27.262], [-11.44, -12.766, 27.262], [-13.863, -9.01, 27.262], [-13.736, -11.441, 27.262], [-13.608, -13.871, 27.262], [-15.904, -12.545, 27.262], [-8.718, -8.053, 29.318], [-11.014, -6.727, 29.318], [-10.887, -9.158, 29.318], [-10.759, -11.588, 29.318], [-13.183, -7.832, 29.318], [-13.055, -10.262, 29.318], [-12.928, -12.693, 29.318], [-12.8, -15.123, 29.318], [-15.224, -11.367, 29.318], [-15.096, -13.797, 29.318], [-8.846, -5.622, 29.318], [-11.142, -4.297, 29.318]]}, "run_times": ["search of a film's placings with PET-MAD (144 atoms): 112 s on 16 vCPUs (AMD EPYC).", "r²SCAN+rVV10 relaxation of a slab, 5 runs (48 to 144 atoms): 78 to 1,946 s each on 16 vCPUs (Intel Xeon)."]}